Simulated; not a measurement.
{"formula": "Ca5Y3Se8", "space_group": "R-3m", "property": "electric field gradients and quadrupole couplings", "method": {"name": "r²SCAN+rVV10", "program": "dft", "known_error": "In our tests on 74 crystals, 83 quadrupole couplings of various elements lay typically 10% from the measured ones, and within 25% four times in five, though small ones can be far off."}, "notes": ["The gradients are for atoms at rest. Vzz is the tensor's principal value of largest size. A coupling is the size of eQVzz/h, for the isotope's tabulated quadrupole moment Q (Stone, IAEA, INDC(NDS)-0833, 2021). A site's number counts its element's sites in the structure's order."], "caution": "Some of these results are doubtful; see the notes after them.", "values": {"sites": {"Ca1": {"Vzz_1e21_V_per_m2": 0.0}, "Ca2": {"Vzz_1e21_V_per_m2": -0.08, "asymmetry": 0.0, "Vzz_axis": "along c", "isotope": "43Ca", "quadrupole_coupling_size_MHz": 0.079, "highest_NQR_line_MHz": 0.017}, "Ca3": {"Vzz_1e21_V_per_m2": -0.07, "asymmetry": 0.07, "Vzz_axis": "at 43° to its shortest bond (to Se)", "isotope": "43Ca", "quadrupole_coupling_size_MHz": 0.065, "highest_NQR_line_MHz": 0.014}, "Y": {"Vzz_1e21_V_per_m2": -0.26, "asymmetry": 0.16}, "Se1": {"Vzz_1e21_V_per_m2": -0.03}, "Se2": {"Vzz_1e21_V_per_m2": -1.65, "asymmetry": 0.03}}}, "structure": {"cell": {"a": 8.214, "c": 20.277}, "sites": [["Ca", "3a", 0, 0, 0], ["Ca", "3b", 0, 0, 0.5], ["Ca", "9d", 0.5, 0, 0.5], ["Y", "9e", 0.5, 0, 0], ["Se", "6c", 0, 0, 0.2512], ["Se", "18h", 0.1656, 0.8344, 0.5845]], "relaxed_in": "r²SCAN+rVV10", "starting_structure": "a calculated one from the Alexandria database"}, "ground_state": {"method": "r²SCAN+rVV10", "program": "dft", "energy_above_hull_meV_per_atom": 15, "magnetic_order": "none"}, "notes_on_the_results": {"notes": ["At Ca3, a coarser mesh of k-points changes the gradient by 18%.", "At Ca1, Vzz is under 0.005 in size, and is counted as zero.", "At Y, Se1 and Se2, a coarser mesh of k-points may change the gradient by up to a quarter, or by 0.04 × 10²¹ V/m² where it is small.", "At Se1 the asymmetry comes out as 0.00. Only Vzz is given as a value, and it shows only that the gradient is near zero, since in a metal so small a one may be mostly the k-mesh's noise."]}, "run_times": {"this_property": ["r²SCAN+rVV10 single point with electric field gradients, 2 runs (16 atoms): 13 s (6×6×6 k-mesh) and 20 s (8×8×8 k-mesh) on 16 vCPUs (AMD EPYC)."]}}